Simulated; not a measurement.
{"formula": "BaYMnS4", "space_group": "P-1", "property": "band gap", "method": {"name": "HSE06, without phonons or spin–orbit coupling", "program": "dft", "known_error": "In our tests on 44 magnetic insulators of 3d metals, HSE06 missed the measured gap, mostly an edge of absorption, by 0.7 eV on average, and was usually too wide."}, "notes": ["Whether the gap is direct is judged in the zone of the magnetic cell, which is twice as large as the crystal's primitive cell and folds its bands.", "HSE06 can hold up moments and open a false gap in a compound that is really a metal, as many with one d electron or a mixed valence are.", "The remaining notes are on the crystal's structure and ground state.", "r²SCAN can choose the wrong magnetic order, or give one to a crystal that really has none."], "values": {"band_gap_eV": 1.19, "gap_type": "indirect", "least_direct_gap_eV": 1.28}, "structure": {"cell": {"a": 6.307, "b": 6.685, "c": 8.542, "alpha": 72.45, "beta": 89.95, "gamma": 85.06}, "sites": [["Ba", "2i", 0.2461, 0.259, 0.4395], ["Y", "2i", 0.2097, 0.2442, 0.9418], ["Mn", "2i", 0.2666, 0.7652, 0.8256], ["S", "2i", 0.0067, 0.9865, 0.2251], ["S", "2i", 0.2287, 0.5553, 0.0883], ["S", "2i", 0.2518, 0.5654, 0.6497], ["S", "2i", 0.4972, 0.9944, 0.2094]], "relaxed_in": "r²SCAN", "starting_structure": "a calculated one from the Alexandria database"}, "ground_state": {"method": "r²SCAN", "program": "dft", "energy_above_hull_meV_per_atom": 98, "band_gap_eV": 0.46, "magnetic_order": "antiferromagnetic"}, "notes_on_the_results": {"notes": ["The remaining notes are on the crystal's structure and ground state.", "The crystal's relaxation began in space group P2_1/m with 14 atoms in the primitive cell, and didn't keep that symmetry."]}, "run_times": {"this_property": ["HSE06 single point with band energies (28 atoms, 12 k-points, bands at 8 k-points, spin-polarised): 55 s on 32 vCPUs (AMD EPYC)."]}}